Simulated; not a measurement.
{"formula": "CeBr2Cl2", "space_group": "P2/c", "property": "refractive index and optical absorption", "method": {"name": "r²SCAN+rVV10 by independent particles, moved to HSE06's gap, without excitons, local fields, phonons or spin–orbit coupling", "program": "dft", "known_error": "In our tests on 54 crystals with direct gaps over 1.2 eV, it missed the refractive index measured below the gap by 3% on average, while Abbe numbers were about a quarter too high, and absorption near the edge was often only half the measured."}, "notes": ["The onsets share the error of HSE06's gap. In our three tests on gaps that end in an empty f level, HSE06 without spin–orbit coupling lay 0 to 1.1 eV above the measured optical gap.", "Coordinates of k are in the reciprocal axes of the conventional cell.", "The remaining notes are on the crystal's structure and ground state.", "The gap of a halide in r²SCAN+rVV10 is typically 25 to 35% too narrow, by our tests."], "caution": "Some of these results are doubtful; see the notes after them.", "values": {"refractive_index_at_long_wavelengths": 2.07, "electronic_permittivity": 4.3, "refractive_index_at_589_nm": 2.46, "refractive_index_at_589_nm_by_polarisation": {"at 32° from a": 2.09, "along b": 2.58, "at 51° from c": 2.67}, "birefringence_at_long_wavelengths": 0.29, "birefringence_at_589_nm": 0.571, "abbe_number": null, "onset_of_direct_absorption_at_1_per_μm_eV": 2.24, "onset_above_band_gap_eV": 0.07, "onset_of_direct_absorption_at_10_per_μm_eV": 2.37, "direct_absorption_at_589_nm_per_μm": 0, "efficiency_of_an_ideal_solar_cell_0.5_μm_thick_by_direct_absorption_percent": 17.2}, "structure": {"cell": {"a": 6.612, "b": 7.768, "c": 6.816, "beta": 109.66}, "sites": [["Ce", "2e", 0, 0.1583, 0.25], ["Br", "4g", 0.2658, 0.3811, 0.5024], ["Cl", "4g", 0.2328, 0.1048, 0.9965]], "relaxed_in": "r²SCAN+rVV10", "starting_structure": "a calculated one, made by putting other elements into a structure from the Materials Project or the Crystallography Open Database and relaxing it with the learned potential PET-OMat"}, "ground_state": {"method": "r²SCAN+rVV10", "program": "dft", "energy_above_hull_meV_per_atom": 92, "magnetic_order": "none"}, "notes_on_the_results": {"notes": ["Every transition is moved up by 1.00 eV, which makes the least direct gap 2.20 eV, as in HSE06. The band gap in HSE06 is 2.18 eV, and without phonons nothing is absorbed between the two.", "The transition across r²SCAN+rVV10's least direct gap, at a point near k = (0.25, 0, −0.34), is forbidden or nearly so: its Kane energy 2|p|²/m is under 0.01 eV. No transition at that point up to 3.0 eV higher has a mean Kane energy of 1 eV.", "The polarisations' onsets lie close together: their spread, from where one reaches 1 per μm to where all do, is 0.02 eV.", "Up to 9 eV, the mean ε₂, smoothed by 0.1 eV, has peaks of 4.7 at 2.7 eV, 1.8 at 5.5 eV and 2.4 at 6.6 eV.", "The mean index rises by 0.1806 from 656 to 486 nm, for an Abbe number of 8.1, which doesn't count, since the crystal absorbs at or near those wavelengths.", "Sunlight (AM1.5G) offers 11.0 mA/cm² above the band gap of 2.18 eV, of which a film 500 nm thick on a mirror, with no reflection at its front, absorbs 10.0. With only the radiative loss of a perfect absorber with that gap, a film's efficiency would be 17.2%.", "Local fields would lower the index and the absorption most for light polarised perpendicular to its chains. r²SCAN+rVV10 misplaces the f levels of Ce, so the transitions from or to them are unreliable.", "Spin–orbit coupling, which is left out, narrows the least direct gap by 0.20 eV, and may move the onsets by as much. The absorption at 589 nm could then be much stronger."]}, "run_times": {"this_property": ["HSE06 single point with band energies (10 atoms, 48 k-points, bands at 7 k-points): 2.5 min on 16 vCPUs (AMD EPYC).", "r²SCAN+rVV10 single point with independent-particle optics (10 atoms, 48 k-points, 122 bands, k·p interpolation between the k-points): 79 s on 4 vCPUs (Intel Xeon).", "r²SCAN+rVV10 single point with independent-particle optics (10 atoms, 48 k-points, 1 k-point for the optics, 41 empty bands): 65 s on 4 vCPUs (Intel Xeon).", "Together these used 50 vCPU-minutes."]}}